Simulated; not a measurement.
{"formula": "Pa4H15", "space_group": "I-43d", "property": "plasma frequency and Fermi velocity", "method": {"name": "r²SCAN", "program": "The DFT code and BoltzTraP2 26.3.1", "known_error": "In our tests on 28 metals, its plasma frequencies missed the measured ones by 13% in the median and were mostly too high, most of all in the magnets Fe and FeSn, at 1.7 and 2.6 times the measured."}, "notes": ["BoltzTraP2 interpolated the bands from 165 irreducible k-points. The sums over the Fermi surface are at 300 K, without spin–orbit coupling. The plasma frequency is Drude's, unscreened. All electrons are taken to have one mean free path λ, which isn't calculated. Correlations that make electrons heavier are left out.", "In reality an actinide's 5f bands are much changed by spin–orbit coupling and by correlation, which are left out, so these figures are only a rough guide wherever those bands reach the Fermi level.", "These are the figures of the magnetic order that is given, and can change much with that order.", "The remaining notes are on the crystal's structure and ground state.", "Few compounds of Pa have been made, so a missing competing phase is likelier than usual.", "A partly filled 5f shell has several states in r²SCAN, and a calculation can end in one that is up to 0.1 eV per atom above the lowest, with another gap and another ranking of the magnetic orders. In our tests, r²SCAN's volumes for metals with moments on uranium, plutonium or americium ran from 6% too small to 15% too large.", "The ground state's moments on protactinium are the spins alone, without the orbital moments that spin–orbit coupling brings. The real moments on protactinium, and their order, may be quite different, and in many such metals they vanish.", "DFT can miss strong correlation in the 5f bands of protactinium, so the real states at the Fermi level may be quite different.", "r²SCAN can give a metal moments that are too large, or that the real one lacks, and can choose the wrong order."], "caution": "Some of these results are doubtful; see the notes after them.", "structure": {"cell": {"a": 8.83}, "sites": [["Pa", "16c", 0.2101, 0.2101, 0.2101], ["H", "12a", 0.375, 0, 0.25], ["H", "48e", 0.0272, 0.3737, 0.1576]], "relaxed_in": "r²SCAN", "starting_structure": "a guess, made by putting other elements into another crystal's structure, and relaxing or resizing it with learned potentials"}, "values": {"plasma_frequency_eV": 0.59, "rms_fermi_velocity_1e5_m_per_s": 0.77, "resistivity_times_mean_free_path_1e-16_ohm_m2": 128, "spin_polarisation_of_current_percent": 100}, "ground_state": {"method": "r²SCAN", "program": "dft", "energy_above_hull_meV_per_atom": 0, "magnetic_order": "ferromagnetic"}, "notes_on_the_results": {"notes": ["The mean plasma frequency is 0.59 eV for the majority spin and 0.00 eV for the minority spin, which add in squares. In these sums the two spins have 0.20 and 0.00 states per eV and atom. With one relaxation time, the current's spin polarisation is 100%, in favour of the majority spin.", "In this method it has few carriers, whose number rests on a slight overlap of the bands, so these figures are only rough."]}, "run_times": {"this_property": ["r²SCAN single point with band energies, 9 runs (38 atoms, 7×7×7 k-mesh, spin-polarised): from 39 s (bands at 16 k-points) to 4.0 min (bands at 320 k-points) on 16 vCPUs (Intel Xeon), summing to 16 min.", "BoltzTraP2, band interpolation and Boltzmann transport, 4 runs (38 atoms): from 8 s (25 bands, 35 irreducible k-points) to 12 s (26 bands, 165 irreducible k-points) on 4 vCPUs (AMD EPYC), summing to 39 s.", "Together these used 4.2 vCPU-hours."]}}